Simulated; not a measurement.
{"formula": "AsIF3", "space_group": "Pc", "property": "relaxed structure and formation energy", "method": {"name": "r²SCAN+rVV10", "program": "dft", "known_error": "On crystals of molecules or chains in our tests, it missed measured formation enthalpies by 0.07 eV per atom and volumes by 3% on average; but in 131 F-rich crystals, r²SCAN+rVV10, mostly without a U, made every volume smaller than the measured one, by 6% on average. Its competing phases and elements may have used any of our builds. Put on one zero, their energies agreed within 0.13 meV per atom in nine of ten, but about one magnetic run in fifty ended in another state."}, "notes": ["The values with spin–orbit coupling rest on a further run, with no atom moved. All the others leave it out.", "The hull is built from a list of measured and predicted phases of these elements, in the same method. Most of those were relaxed by a learned potential and then loosely by DFT, which in a few left the potential's cell as it was.", "The states at the Fermi level are averaged over about 0.1 eV.", "A label such as F1 counts that element's sites, in the structure's order.", "The formation energy is relative to grey As, solid I₂ and F₂ molecules.", "Our list of phases has no other structure of this formula, so none was compared."], "caution": "Some of these results are doubtful; see the notes after them.", "structure": {"cell": {"a": 4.672, "b": 10.008, "c": 5.803, "beta": 128.65}, "sites": [["As", "2a", 0, 0.161, 0], ["I", "2a", 0.0054, 0.5242, -0.0177], ["F", "2a", 0.3483, 0.1911, -0.0241], ["F", "2a", 0.6498, 0.1924, 0.6265], ["F", "2a", 0.9978, -0.0099, 0.95]], "relaxed_in": "r²SCAN+rVV10", "before_relaxation": {"source": "a calculated one from the Alexandria database", "space_group": "Pc", "cell": {"a": 4.585, "b": 11.424, "c": 6.428, "beta": 134.28}, "sites": [["As", "2a", 0, 0.1614, 0], ["I", "2a", 0.0135, 0.4997, 0.0816], ["F", "2a", 0.3928, 0.2041, 0.0199], ["F", "2a", 0.602, 0.21, 0.6348], ["F", "2a", 0.982, 0.0146, 0.9026]]}}, "values": {"formation_energy_eV_per_atom": -1.791, "energy_above_hull_meV_per_atom": 45, "cohesive_energy_eV_per_atom": 3.23, "band_gap_eV": 0.0, "states_at_fermi_level_per_eV_per_atom": 0.09, "unenhanced_sommerfeld_coefficient_mJ_per_K2_per_mol_of_atoms": 0.22, "density_g_per_cm3": 4.06, "volume_Å3_per_atom": 21.19, "magnetic_order": "none", "formation_energy_with_spin_orbit_eV_per_atom": -1.792, "band_gap_with_spin_orbit_eV": 0.0, "states_at_fermi_level_with_spin_orbit_per_eV_per_atom": 0.1, "dimensions_of_bonding": 1, "is_polar": true, "nearest_neighbours_Å": {"As–F": 1.73, "I–I": 2.94}, "neighbours": {"As": "3 F (1 at 1.73 and 2 at 1.74 Å) [AsF₃ trigonal pyramid]", "I": "2 I at 2.94 Å (161° apart)", "F1": "1 As at 1.74 Å", "F2": "1 As at 1.74 Å", "F3": "1 As at 1.73 Å"}, "lowest_mixture_of_other_formulas": [{"formula": "AsF3", "space_group": "Pna2_1", "share_of_atoms": 0.8, "formation_energy_eV_per_atom": -2.296, "structure_is_from": "the Materials Project"}, {"formula": "I2", "share_of_atoms": 0.2}], "energy_above_that_mixture_meV_per_atom": 45}, "notes_on_the_results": {"notes": ["DFT reaches this structure both by itself and after a learned potential has taken the relaxation's first steps. No distortion of lower symmetry was looked for, except any that an order of spins or orbitals brings, so the crystal may be unstable against one.", "The crystal's relaxation moved far from the starting structure.", "The crystal's structure is within 0.1 Å of space group Aem2.", "The strongest bonds, judged by their lengths, form chains and separate AsF₃ groups, and the shortest contact between those is F–F at 2.91 Å. That joins two of one kind of part, and not parts of different kinds.", "No moments survive from a start with parallel spins.", "Its electrons could fill whole bands, but these overlap the next by at least 1.71 eV.", "In our runs, under 1% of the halogen-rich crystals that began from a measured structure were metals without moments. So the real crystal may distort, split its valences or take moments, and have a gap, though HSE06 seldom opened one in such a metal's own structure."]}, "run_times": {"relaxation_and_ground_state": ["The learned potential PET-MAD, first guess at the structure, which DFT may not use (10 atoms): 17 s on 4 vCPUs (Intel Xeon).", "r²SCAN+rVV10 single point, 3 runs (10 atoms): from 19 s (108 k-points, light settings) to 56 s (48 k-points, spin-polarised) on 4 vCPUs (Intel Xeon), summing to 1.7 min.", "r²SCAN+rVV10 single point (10 atoms, 108 k-points, spin-polarised, light settings): 10 s on 16 vCPUs (Intel Xeon).", "r²SCAN+rVV10 relaxation, 5 runs (10 atoms): from 9 s (72 k-points, 4 steps) to 53 s (160 k-points, 13 steps) on 16 vCPUs (Intel Xeon), summing to 2.4 min.", "r²SCAN+rVV10 single point with band energies (10 atoms, 210 k-points, bands at 324 k-points): 22 s on 16 vCPUs (Intel Xeon).", "r²SCAN+rVV10 single point with density of states (10 atoms, 108 k-points, 864-point k-mesh for the density of states): 20 s on 16 vCPUs (Intel Xeon).", "r²SCAN+rVV10+SOC single point with density of states (10 atoms, 108 k-points, 864-point k-mesh for the density of states): 76 s on 16 vCPUs (Intel Xeon).", "Together these used 81 vCPU-minutes."]}}